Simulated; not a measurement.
{"fragment": "Ni(CH3NC(CH3)NCH2)", "formula": "NiC4H8N2", "face": "Ni(111)", "about": "Part of a network of reactions for the thermal atomic layer deposition of Ni on itself. The slab was cut from the crystal at rev-vdW-DF2's lattice (a = 3.497 Å), and is 6.1 Å thick, with its lowest 50% of atoms held. It's a magnet in rev-vdW-DF2, with up to 0.7 μB on an atom, and the learned potentials that proposed its structures take no spin. In rev-vdW-DF2's tests of this slab with Cl, CO and an adatom, a finer k-mesh than the energies' moved an energy of adsorption by up to 0.01 eV (0.8%), a wider cell (where the site was the same) by 0.007 eV (0.4%), and more held layers by 0.01 eV (0.6%), where the percentages are of those energies' mean size. r²SCAN+rVV10 makes the clean slab a stronger magnet than rev-vdW-DF2 does (0.81 μB an atom against 0.65), and can stand apart on it: counted from CH₄ and H₂, it puts a C atom 0.48 eV higher, against at most 0.13 on the pure metals without spin.", "method": "Plane-wave PAW DFT. rev-vdW-DF2 made the structures and vibrations, from starts that learned potentials proposed, and r²SCAN+rVV10, optB88-vdW and RPBE are single points on those structures. optB88-vdW is close kin to rev-vdW-DF2, so their agreement shows little, and RPBE has no dispersion, so it binds large fragments too weakly. A star marks what is adsorbed. Each fragment is alone in its cell on a clean face, where a film that grows is crowded and rough. Energies are electronic, with no zero-point energy unless they say so. The slab is Ni64, with its lowest 32 atoms held, in a cell of 0.85 nm² by 25 Å, with a dipole correction. Its k-mesh is 2×2 shifted for structures and 3×3 shifted for energies, which are extrapolated from a Gaussian smearing of 0.2 eV. Each energy had a search for lower electronic states. rev-vdW-DF2's also tested for a magnet, and the other methods have spin only where it found one. Free molecules and solids were relaxed in rev-vdW-DF2 too, in cells and meshes of their own, and each method has one cutoff for them and the slab. Atoms count as bonded within 1.22 times the sum of their covalent radii plus 0.1 Å, and hollows of different stacking aren't told apart. Wavenumbers are with the slab held still, so by the reduced mass the stretch of a bond to one of its atoms is too low, by up to about half where that atom is much the lighter.", "search": "The learned potential PET-MAD relaxed 112 starts, which were made by docking it at random sites. It then tried 96 changes to the lowest. Another learned potential relaxed 144 more starts. DFT relaxed 5 of the proposed structures.", "known_errors": ["Against 9 binding energies of H, O and small molecules on Ru, Rh and Ir, derived from measurements, the mean absolute error was 0.33 eV (29% of the mean size) in rev-vdW-DF2, 0.49 (43%) in r²SCAN+rVV10, 0.33 (29%) in optB88-vdW and 0.29 (25%) in RPBE. In rev-vdW-DF2, all of them were too strong. RPBE's error is mostly that of NH₃ and two alkanes, which it binds too weakly or not at all. In rev-vdW-DF2, 7 differences between them of over 0.2 eV (0.61 on average) were 25% off, and 100% had the right sign. So rev-vdW-DF2 missed our pass mark (0.2 eV and 25%, with differences under 50% off and 85% right in sign). Trends between faces are barely tested. No measured case had a halogen, a precursor or a large ligand, or was on Mo or a compound.", "In all 26 whole reactions that were checked against tabulated enthalpies (of metal halides, carbonyls and RuO₄), all four methods put the way from the gaseous precursor to the film too far uphill, by a mean 1.6 to 1.9 eV a molecule (47% to 57% of the mean size). Their spread doesn't show this error, and how it's shared among the steps is unknown.", "A random 75 early fragments were searched again, about three times as hard and from another seed. In rev-vdW-DF2 that found a state over 0.1 eV lower (3% of a mean formation energy) in 6 of them, by at most 0.8 eV. The larger ones among them had had about 50 to 65 starts on PET-MAD, where later ones have 112."], "first_starts_that_became_something_else_on_PET-MAD": {"Ni(CH3NC(CH3)NCH)* + H*": 2, "NiH(CH3NC(CH3)NCH)*": 1}, "formation_energy_eV": {"reaction": "Ni(solid) + 4 CH4(g) + 2 NH3(g) → Ni(CH3NC(CH3)NCH2)* + 7 H2(g)", "rev-vdW-DF2": 4.53, "r²SCAN+rVV10": 5.02, "optB88-vdW": 4.41, "RPBE": 6.43, "range": "2.02 eV, 40% of their mean size (0.61 eV without RPBE)", "signs": "agree"}, "in_rev-vdW-DF2": {"bonded": "Ni to 3 Ni; C to 2 Ni; N to 1 Ni", "bonds_to_the_slab_Å": {"Ni1–Ni(s)": [2.28, 2.29, 2.35], "C2–Ni(s)": [2.06, 2.11], "N5–Ni(s)": [1.86]}, "own_bonds_Å": {"C2–N5": 1.42, "N5–C6": 1.33, "C6–C7": 1.51, "Ni1–N11": 1.86, "C6–N11": 1.34, "N11–C12": 1.46}, "bader_charge_e": -0.27, "bader_charges_e": {"Ni1": 0.3, "C2": 0.09, "N5": -1.13, "C6": 1.04, "C7": 0.02, "N11": -1.09, "C12": 0.34}, "work_function_eV": {"clean": 5.33, "with_it": 3.69}, "d_band_centre_of_the_bonded_atoms_when_clean_eV": -1.46, "moment_of_the_cell_μB": {"clean": 41.45, "with_it": 41.48}, "largest_move_of_a_slab_atom_Å": 0.15, "wavenumbers_cm-1": "44 84 91 97 109 145 163 170 186 239 243 287 294 319 378 429 534 544 661 824 963 1002 1004 1047 1067 1078 1124 1155 1315 1349 1380 1399 1416 1432 1444 1450 1471 2606 2832 2899 2948 2951 3002 3005 3060", "poses_and_their_eV_above_it_on_the_structures_mesh": [["Ni to 3 Ni; C to 2 Ni; N to 1 Ni", 0.0], ["Ni to 3 Ni; C to 1 Ni; N to 2 Ni", 0.06], ["Ni to 3 Ni; C to 1 Ni; N to 2 Ni", 0.08], ["Ni to 3 Ni; C to 1 Ni; N to 2 Ni; N to 1 Ni", 0.19]], "structure_Å": "Ni1 0.00 0.00 1.78; C2 0.00 4.52 1.72; H3 0.98 5.02 1.99; H4 -0.81 5.09 2.23; N5 0.01 3.12 1.95; C6 -0.09 2.51 3.13; C7 -0.19 3.34 4.38; H8 -1.19 3.25 4.82; H9 0.53 3.00 5.14; H10 0.00 4.40 4.18; N11 -0.11 1.17 3.22; C12 -0.25 0.55 4.53; H13 -0.30 -0.54 4.40; H14 0.61 0.77 5.19; H15 -1.17 0.87 5.04; Ni(s) 0.03 -1.56 0.02; Ni(s) -1.25 0.59 -0.03; Ni(s) 1.30 0.59 -0.01; Ni(s) -1.18 4.90 0.08; Ni(s) 1.26 4.92 0.07; Ni(s) 0.03 2.67 0.14"}, "run_times": ["a search for a fragment's poses with the learned potential PET-MAD (79 atoms): 775 s on 16 vCPUs (AMD EPYC).", "relaxations with a learned potential, and not DFT (79 atoms): 40 s on one shared H100.", "rev-vdW-DF2 relaxation of a slab, 6 runs (64 to 79 atoms): 78 to 692 s each on 16 vCPUs (AMD EPYC, Intel Xeon).", "rev-vdW-DF2 single point on a slab, with a search for lower electronic states, 4 runs (64 to 79 atoms): 123 to 438 s each on 16 vCPUs (AMD EPYC, Intel Xeon).", "r²SCAN+rVV10 single point on a slab, with a search for lower electronic states, 2 runs (64 to 79 atoms): 859 to 1,057 s each on 16 vCPUs (AMD EPYC, Intel Xeon).", "optB88-vdW single point on a slab, with a search for lower electronic states, 2 runs (64 to 79 atoms): 288 to 463 s each on 16 vCPUs (Intel Xeon).", "RPBE single point on a slab, with a search for lower electronic states, 2 runs (64 to 79 atoms): 154 to 187 s each on 16 vCPUs (AMD EPYC, Intel Xeon).", "rev-vdW-DF2 force constants of an adsorbate by finite differences in the DFT code, 3 runs (79 atoms): 551 to 1,243 s each on 16 vCPUs (AMD EPYC, Intel Xeon)."]}